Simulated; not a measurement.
{"formula": "C15H16AgN3O3S", "space_group": "P-1", "property": "surface energy and band edges", "of": {"face": "(1 1 0)", "termination": "2 H (out of C2H5S), with half a plane of C at 0.42 Å, C2H3S (out of C2H5S) at 0.91 Å and C3H at 1.51 Å beneath it as cut"}, "method": {"name": "r²SCAN+rVV10 on a slab, with HSE06 for the band edges that are marked so", "program": "dft", "known_error": "In our tests on ten faces, ionisation energies were on average 0.4 eV off in HSE06 and 0.8 in r²SCAN, and up to 1.1 and 1.7 too low (MgO), and seven faces' affinities 0.3 and 0.4 eV off on average, and up to 0.9 and 1.2; the surface energy is untested."}, "notes": ["Layers, chains or molecules can stay where the learned potential left them, with forces under the limit, so the outer atoms' moves are unsure.", "The cut isn't flat, but goes round some atoms.", "The cut breaks no bond between nearest neighbours.", "The slab is bare and stoichiometric. A learned potential (PET-OMat) chose its cut and starting positions, from which r²SCAN+rVV10 relaxed it, with its middle held. A reconstruction may have been missed.", "The remaining notes are on the crystal's structure and ground state.", "r²SCAN+rVV10 puts Cu's and Ag's filled d levels too high, so such a compound's gap is typically 0.6 to 1.1 eV too narrow, and can close."], "structure": {"cell": {"a": 7.528, "b": 9.807, "c": 11.405, "alpha": 73.64, "beta": 75.05, "gamma": 74.55}, "sites": [["Ag", "2i", 0.1255, 0.4897, 0.0824], ["C", "2i", 0.0266, 0.2486, 0.827], ["C", "2i", 0.1262, 0.0987, 0.8085], ["C", "2i", 0.1592, 0.7571, 0.5368], ["C", "2i", 0.1682, 0.8305, 0.6218], ["C", "2i", 0.223, 0.6061, 0.5572], ["C", "2i", 0.2393, 0.7559, 0.7284], ["C", "2i", 0.2434, 0.1555, 0.1568], ["C", "2i", 0.2682, 0.3987, 0.4601], ["C", "2i", 0.273, 0.2548, 0.3109], ["C", "2i", 0.2928, 0.5289, 0.6649], ["C", "2i", 0.2999, 0.6053, 0.749], ["C", "2i", 0.3236, 0.0171, 0.2148], ["C", "2i", 0.3562, 0.1179, 0.375], ["C", "2i", 0.3823, -0.001, 0.3255], ["C", "2i", 0.4837, 0.3352, 0.8732], ["O", "2i", 0.0564, 0.2894, 0.915], ["O", "2i", 0.0823, 0.6744, 0.2448], ["O", "2i", 0.3361, 0.3001, 0.5394], ["N", "2i", 0.2108, 0.542, 0.4661], ["N", "2i", 0.2203, 0.2726, 0.2023], ["N", "2i", 0.2381, 0.3809, 0.3509], ["H", "2i", 0.0218, 0.0347, 0.8195], ["H", "2i", 0.1042, 0.8154, 0.4532], ["H", "2i", 0.1199, 0.9475, 0.6045], ["H", "2i", 0.1519, 0.6115, 0.3941], ["H", "2i", 0.2069, 0.1086, 0.7132], ["H", "2i", 0.2192, 0.0433, 0.8743], ["H", "2i", 0.1755, 0.4727, 0.2943], ["H", "2i", 0.1933, 0.1766, 0.0709], ["H", "2i", 0.2474, 0.8129, 0.795], ["H", "2i", 0.3388, 0.9261, 0.1743], ["H", "2i", 0.3396, 0.4127, 0.68], ["H", "2i", 0.3726, 0.2828, 0.874], ["H", "2i", 0.3979, 0.1092, 0.4609], ["H", "2i", 0.4475, 0.8924, 0.3736], ["H", "2i", 0.4062, 0.6671, 0.21], ["H", "2i", 0.4534, 0.7178, 0.0449], ["S", "2i", 0.3872, 0.5197, 0.8872]], "relaxed_in": "r²SCAN+rVV10", "starting_structure": "a measured one from the Crystallography Open Database", "slab": {"atoms": 234, "thickness_A": 18.9, "surface_cell": {"a": 10.65, "b": 11.4, "gamma": 85.6}}}, "values": {"surface_energy_J_per_m2": 0.12, "ionisation_energy_eV": 5.15, "electron_affinity_eV": 2.26, "ionisation_energy_hse06_eV": 5.6, "electron_affinity_hse06_eV": 1.9, "gap_at_face_eV": 2.9, "tensile_surface_stress_averaged_over_directions_N_per_m": 0.1, "outer_atoms_move_out_from_slab_middle_A": {"H": 0.07}}, "ground_state": {"method": "r²SCAN+rVV10", "program": "dft", "energy_above_hull_meV_per_atom": 181, "magnetic_order": "none"}, "run_times": {"this_property": ["The learned potential PET-OMat, first guess at the structure, which DFT may not use (78 atoms): 64 s on 4 vCPUs (AMD EPYC).", "The learned potential PET-OMat, screening and relaxations of candidate slabs, 6 runs: from 7 s (at most 128 atoms) to 21 min (at most 200 atoms, 9 faces) on 16 vCPUs (Intel Xeon), summing to 33 min.", "r²SCAN+rVV10 relaxation in a fixed cell, 6 runs (cell with vacuum): from 2.4 min (156 atoms, 6 k-points, 20 steps) to 7.3 min (234 atoms, 4 k-points, 21 steps) on 16 vCPUs (Intel Xeon), summing to 24 min.", "r²SCAN+rVV10 single point, 12 runs: from 16 s (78 atoms, 18 k-points) to 1.8 min (234 atoms, 6 k-points, cell with vacuum) on 16 vCPUs (Intel Xeon), summing to 9.4 min.", "r²SCAN+rVV10 single point with band energies, 5 runs: from 15 s (78 atoms, 12 k-points, bands at 1 k-point) to 3.0 min (234 atoms, 6 k-points, bands at 14 k-points, cell with vacuum) on 16 vCPUs (Intel Xeon), summing to 8.0 min.", "HSE06 single point with band energies (78 atoms, 12 k-points, bands at 3 k-points): 2.1 min on 32 vCPUs (Intel Xeon).", "HSE06 single point, 3 runs (156 atoms, 4 k-points, cell with vacuum): 3.2 to 6.2 min each on 16 vCPUs (Intel Xeon), summing to 13 min.", "Together these used 25 vCPU-hours.", "These runs were for 3 cuts of its faces together."]}}